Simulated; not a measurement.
{"fragment": "BC", "formula": "BC", "face": "γ-TiAl(110)", "about": "Part of a survey of atoms and small clusters of C, B, Si and P, some with N or O, which a precursor or co-reactant might leave in the thermal atomic layer deposition of TiAl on itself. The slab was cut from the crystal at rev-vdW-DF2's lattice (a = 2.808, c = 4.064 Å), and is 8.4 Å thick, with its lowest 57% of atoms held and Al outermost. Its indices are those of the usual four-atom cell, whose a is √2 times that one. In rev-vdW-DF2 it had the lowest surface energy, by only 1 to 3%, of 8 endings of 5 low-index faces that aren't polar, each in its smallest cell, at chemical potentials midway between those of the film's equilibria with its two neighbouring solids. In rev-vdW-DF2's tests of this slab with Cl, CO and an adatom, a finer k-mesh than the energies' moved an energy of adsorption by up to 0.02 eV (1.3%), a wider cell (where the site was the same) by 0.02 eV (1.4%), and more held layers by 0.09 eV (6.0%), where the percentages are of those energies' mean size. The film is taken to be this form of the crystal, though it may grow in another, or be amorphous. The clean slab has no moment in rev-vdW-DF2, but r²SCAN+rVV10 has a magnetic state that is 5 meV an atom lower, which isn't used.", "method": "Plane-wave PAW DFT. rev-vdW-DF2 made the structures and vibrations, from starts that learned potentials proposed, and r²SCAN+rVV10, optB88-vdW and RPBE are single points on those structures. optB88-vdW is close kin to rev-vdW-DF2, so their agreement shows little, and RPBE has no dispersion, so it binds large fragments too weakly. A star marks what is adsorbed. Each fragment is alone in its cell on a clean face, where a film that grows is crowded and rough. Energies are electronic, with no zero-point energy unless they say so. The slab is Al48Ti36, with its lowest 48 atoms held, in a cell of 1.37 nm² by 22.5 Å, with a dipole correction. Its k-mesh is 2×2 shifted for structures and 3×3 for energies, which are extrapolated from a Gaussian smearing of 0.2 eV. Each energy had a search for lower electronic states. rev-vdW-DF2's also tested for a magnet, and the other methods have spin only where it found one. Free molecules and solids were relaxed in rev-vdW-DF2 too, in cells and meshes of their own, and each method has one cutoff for them and the slab. Atoms count as bonded within 1.22 times the sum of their covalent radii plus 0.1 Å, and hollows of different stacking aren't told apart. Wavenumbers are with the slab held still, so by the reduced mass the stretch of a bond to one of its atoms is too low, by up to about half where that atom is much the lighter.", "search": "The learned potential PET-MAD relaxed 40 starts, which were made by docking it at random sites. It then tried 16 changes to the lowest. Another learned potential relaxed 48 more starts. DFT relaxed 2 of the proposed structures.", "known_errors": ["Against 9 binding energies of H, O and small molecules on Ru, Rh and Ir, derived from measurements, the mean absolute error was 0.33 eV (29% of the mean size) in rev-vdW-DF2, 0.49 (43%) in r²SCAN+rVV10, 0.33 (29%) in optB88-vdW and 0.29 (25%) in RPBE. In rev-vdW-DF2, all of them were too strong. RPBE's error is mostly that of NH₃ and two alkanes, which it binds too weakly or not at all. In rev-vdW-DF2, 7 differences between them of over 0.2 eV (0.61 on average) were 25% off, and 100% had the right sign. So rev-vdW-DF2 missed our pass mark (0.2 eV and 25%, with differences under 50% off and 85% right in sign). Trends between faces are barely tested. No measured case had a halogen, a precursor or a large ligand, or was on Mo or a compound.", "No measured case had B, Si, P, a bare cluster or a C–C scission, and the error in an energy of formation grows with each atom.", "A random 75 early fragments were searched again, about three times as hard and from another seed. In rev-vdW-DF2 that found a state over 0.1 eV lower (3% of a mean formation energy) in 6 of them, by at most 0.8 eV. The larger ones among them had had about 50 to 65 starts on PET-MAD, where later ones have 112."], "formation_energy_eV": {"reaction": "BH3(g) + CH4(g) → BC* + 3.5 H2(g)", "rev-vdW-DF2": 0.28, "r²SCAN+rVV10": 0.49, "optB88-vdW": 0.35, "RPBE": 0.86, "range": "0.58 eV, 117% of their mean size (0.21 eV without RPBE)", "signs": "agree"}, "in_rev-vdW-DF2": {"bonded": "B to 2 Al and 2 Ti; C to 2 Al and 2 Ti", "bonds_to_the_slab_Å": {"B1–Ti(s)": [2.15, 2.44], "B1–Al(s)": [2.3, 2.3], "C2–Al(s)": [2.1, 2.1], "C2–Ti(s)": [2.13, 2.15]}, "own_bonds_Å": {"B1–C2": 1.56}, "bader_charge_e": -3.07, "bader_charges_e": {"B1": -0.67, "C2": -2.41}, "work_function_eV": {"clean": 4.29, "with_it": 4.29}, "d_band_centre_of_the_bonded_atoms_when_clean_eV": 1.13, "largest_move_of_a_slab_atom_Å": 0.41, "wavenumbers_cm-1": "300 371 439 536 542 871", "poses_and_their_eV_above_it_on_the_structures_mesh": [["B to 2 Al and 2 Ti; C to 2 Al and 2 Ti", 0.0], ["B to 2 Al and 2 Ti; C to 2 Al and 1 Ti", 0.39]], "structure_Å": "B1 0.00 0.00 0.34; C2 0.00 -1.55 0.17; Ti(s) 0.00 -0.59 -1.73; Ti(s) 0.00 2.02 -1.03; Al(s) -2.15 0.78 0.11; Al(s) 2.15 0.77 0.12; Ti(s) 0.01 -3.29 -1.09; Al(s) 2.06 -1.95 0.12; Al(s) -2.05 -1.95 0.12"}, "run_times": ["a search for a fragment's poses with the learned potential PET-MAD (86 atoms): 177 s on 16 vCPUs (Intel Xeon).", "relaxations with a learned potential, and not DFT (86 atoms): 6 s on one shared H100.", "rev-vdW-DF2 relaxation of a slab, 3 runs (84 to 86 atoms): 24 to 109 s each on 16 vCPUs (AMD EPYC, Intel Xeon).", "rev-vdW-DF2 single point on a slab, with a search for lower electronic states, 3 runs (84 to 86 atoms): 16 to 357 s each on 16 vCPUs (AMD EPYC).", "r²SCAN+rVV10 single point on a slab, with a search for lower electronic states, 2 runs (84 to 86 atoms): 80 to 192 s each on 16 vCPUs (AMD EPYC, Intel Xeon).", "optB88-vdW single point on a slab, with a search for lower electronic states, 2 runs (84 to 86 atoms): 35 to 61 s each on 16 vCPUs (AMD EPYC).", "RPBE single point on a slab, with a search for lower electronic states, 2 runs (84 to 86 atoms): 23 to 31 s each on 16 vCPUs (AMD EPYC).", "rev-vdW-DF2 force constants of an adsorbate by finite differences in the DFT code (86 atoms): 166 s on 16 vCPUs (AMD EPYC)."]}